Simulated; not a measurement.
{"film": "amorphous GeSe", "guest": "Mg", "charge": "0", "method": "Plane-wave PAW DFT in our DFT code, at Γ, in fixed periodic cells with one added atom of the guest. Many starts were proposed by a learned potential, and r²SCAN found every structure here, with a cutoff of 330 eV, coarse grids and a held total spin. Energies are single points at those structures, with a free spin and the program's search for lower electronic states, in r²SCAN, r²SCAN+rVV10 and PBEsol at 570 eV, and in HSE06 and DD-PBE0 at 510 eV. (The cutoffs are smooth, and the program's warnings quote their upper ends, 10% higher.) Another method may prefer another site, spin or path than r²SCAN's. DD-PBE0 is PBE0 with 1/ε∞ of exact exchange, here 0.11. A full shell with a wide gap was tested for a magnetic state only in r²SCAN. There is no spin–orbit coupling, and no thermal or zero-point term. A cell's highest filled and lowest empty Kohn–Sham levels are given where they lie at the guest, shifted for its images, which can put them outside the gap.", "cells": "The film is modelled by 6 periodic cells, with no surface, which were chosen from 10 for a low energy and a wide gap. First a learned NEP potential quenched them from the melt at a median rate of about 0.5 K/ps under 0.3 GPa, and the learned PET-MAD-S 1.6 annealed those. r²SCAN, in an earlier build of our DFT code, then aged each by keeping whichever of over 100 local disturbances lowered it, and r²SCAN+rVV10 relaxed it to zero stress. This record uses 2 of them.", "check_against_measurements": "This film and charge haven't been checked. In the method's main check, which it missed, singly charged ions' barriers in SiO₂ and As₂Se₃ were about a quarter too low. Six looser comparisons were from 56% too low to 31% too high, and four disputed or doubtful measurements were missed by factors of 2 to 9.", "known_errors": "Cells' barriers scatter by a median 21% of their mean. A missed chain leaves a barrier too high, and a missed site too low. Searched twice as hard from another seed, 11 barriers under 2.8 eV moved by a mean of 7% (37% at worst). Higher ones are usually too high: 11 moved by a mean of 12% (39% at worst), mostly downwards. The RPA, at r²SCAN's structures, differed from 113 full shells' barriers by a mean of 4%, and VASP's r²SCAN from 14 barriers by 1%. In cells four times as large, 9 barriers at charge +1 moved by a mean of 1.4%, and 3 other saddles weren't found again. Real films have rarer and deeper traps, and other defects, than a few small cells do.", "film_alone": {"atoms_in_a_cell": {"Ge": 52, "Se": 52}, "density_g_per_cm3": 4.72, "r²SCAN_permittivity_at_Γ_as_a_median_of_three_cells": {"static": 15.19, "optical": 8.98}, "gap_at_Γ_eV": {"r²SCAN": 0.98, "r²SCAN+rVV10": 0.97, "PBEsol": 0.78, "HSE06": 1.33, "DD-PBE0": 1.3}}, "definitions": "A cell's barrier is the highest top on the lowest chain of hops found that takes the guest from its lowest site to a site at least 10 Å away, and counts from the lowest site. The search, in r²SCAN, pulled the guest from the low sites in many directions, ran elastic bands between some of them, converged the saddles that mattered, and relaxed to both sides of each. The other methods were run only at the first site and r²SCAN's one or two highest tops, so they can miss their own highest. It's that atom's own barrier, with no field and no other defect. The charge is the whole cell's, and the barrier has no correction for its images. The film's strain energy is that of its atoms as they stand, with the guest taken away, over the untouched film. Its lasting change compares the last site with the first, each emptied and relaxed. Two of the film's atoms count as bonded up to 0.33 Å over their covalent radii's sum, unless both are Si, Ge, B or P and they share two or more N, O or C neighbours. A bond is listed as broken or made only if their distance also changes by over 0.5 Å, and a metal's contacts with metals, Si or Ge aren't listed.", "this_charge's_mean_energy_over_the_stablest_at_mid-gap_eV": {"r²SCAN": 0.0, "HSE06": 0.0}, "mean_barrier_eV": {"r²SCAN": 1.09, "r²SCAN+rVV10": 1.08, "PBEsol": 0.99, "HSE06": 1.12, "DD-PBE0": 1.04}, "methods_spread_percent_of_r²SCAN's": 12, "methods_agree_on_the_cells'_order": true, "rates": {"about": "log₁₀ of the rate a second of such a move, from each method's mean barrier, with an assumed prefactor of 10¹³ a second, no field, and the film and the charge unchanged. An error of 0.2 eV is 1.5 powers of ten at 400 °C.", "100 °C": {"r²SCAN": -1.7, "r²SCAN+rVV10": -1.6, "PBEsol": -0.4, "HSE06": -2.1, "DD-PBE0": -1.0, "r²SCAN's_slowest_and_fastest_cells": [-3.3, -0.1]}, "400 °C": {"r²SCAN": 4.8, "r²SCAN+rVV10": 4.9, "PBEsol": 5.6, "HSE06": 4.6, "DD-PBE0": 5.2, "r²SCAN's_slowest_and_fastest_cells": [4.0, 5.8]}}, "by_cell": {"cell 1": {"search": "113 pulls and 4 bands met 72 sites and 12 converged saddles, in 5,227 force calls, of which the last 3,803 gained little or nothing.", "barrier_eV": {"r²SCAN": 1.2, "r²SCAN+rVV10": 1.19, "PBEsol": 1.13, "HSE06": 1.24, "DD-PBE0": 1.17}, "r²SCAN": {"lowest_site": {"film's_bonds_changed": {"broken": {"Ge–Se": 4}, "made": {"Ge–Ge": 1, "Ge–Se": 2}}, "neighbours_Å": "Se 2.73, Se 2.74, Se 2.75, Se 2.79, Se 2.84, Se 2.95", "guest's_Bader_charge_e": 1.67, "cell's_moment_μB": 0, "film's_strain_energy_eV": 1.6, "atoms_within_3.6_Å_of_the_guest_xyz": "Se 1.18 -0.50 -2.41; Se -1.13 0.75 2.38; Se 1.17 -1.99 1.50; Se -2.30 -1.30 -0.89; Se -0.96 2.16 -1.58; Se 2.21 1.93 0.27"}, "highest_top": {"distance_from_the_lowest_site_Å": 10.2, "film's_bonds_changed_since_then": {"broken": {"Ge–Se": 2}, "made": {"Ge–Se": 3}}, "neighbours_Å": "Se 2.63, Se 2.65, Se 2.69, Ge 3.02", "guest's_Bader_charge_e": 1.64, "cell's_moment_μB": 0, "film's_strain_energy_eV": 1.75, "atoms_within_3.6_Å_of_the_guest_xyz": "Se -0.30 0.21 -2.60; Se 0.20 2.12 1.57; Se -2.66 0.29 0.29; Ge 0.65 -2.92 -0.40; Ge -2.67 -0.13 -2.09; Se 2.98 -0.69 1.81; Ge -2.13 2.80 0.54"}, "hops": [{"top_eV": 0.52, "neighbours_at_the_top_Å": "Se 2.58, Se 2.60, Se 2.65, Se 3.12", "next_site_eV": 0.33, "neighbours_there_Å": "Se 2.59, Se 2.61, Se 2.67, Se 2.72", "guest_moves_Å": 2.5, "film's_largest_move_Å": 0.8, "lesser_sites_passed": 1}, {"top_eV": 0.51, "neighbours_at_the_top_Å": "Se 2.56, Se 2.58, Ge 2.76, Se 2.94, Se 3.20", "next_site_eV": 0.18, "neighbours_there_Å": "Se 2.56, Se 2.57, Se 2.58, Ge 2.65", "guest_moves_Å": 2.4, "film's_largest_move_Å": 0.4}, {"top_eV": 0.74, "neighbours_at_the_top_Å": "Se 2.54, Se 2.57, Se 2.60, Ge 2.96, Ge 3.06", "next_site_eV": 0.51, "neighbours_there_Å": "Se 2.56, Se 2.62, Se 2.69, Se 2.71, Ge 3.00", "guest_moves_Å": 2.6, "film's_largest_move_Å": 0.9, "lesser_sites_passed": 1}, {"top_eV": 0.66, "neighbours_at_the_top_Å": "Se 2.51, Se 2.54, Se 2.59, Ge 3.08", "next_site_eV": 0.36, "neighbours_there_Å": "Se 2.59, Se 2.60, Se 2.62, Se 2.72", "guest_moves_Å": 1.9, "film's_largest_move_Å": 0.8}, {"top_eV": 1.2, "neighbours_at_the_top_Å": "Se 2.63, Se 2.65, Se 2.69, Ge 3.02", "next_site_eV": 1.07, "neighbours_there_Å": "Se 2.68, Se 2.69, Se 2.72, Ge 2.96", "guest_moves_Å": 5.0, "film's_largest_move_Å": 1.1, "lesser_sites_passed": 4}], "film's_bonds_changed_at_the_end": {"broken": {"Ge–Se": 1}, "made": {"Ge–Se": 1}}, "lasting_change_in_the_film_eV": 0.16}}, "cell 2": {"search": "5 paths that a learned potential proposed, 210 pulls (68 of them drawing together atoms of the film that had lost a bond) and 5 bands met 108 sites and 31 converged saddles, in 9,506 force calls, of which the last 3,693 gained little or nothing.", "barrier_eV": {"r²SCAN": 0.97, "r²SCAN+rVV10": 0.96, "PBEsol": 0.85, "HSE06": 0.99, "DD-PBE0": 0.91}, "r²SCAN": {"lowest_site": {"film's_bonds_changed": {"broken": {"Ge–Ge": 2, "Ge–Se": 6}, "made": {"Ge–Ge": 1, "Ge–Se": 7}}, "neighbours_Å": "Se 2.60, Se 2.61, Se 2.68, Se 2.78, Se 2.96, Se 2.97", "guest's_Bader_charge_e": 1.67, "cell's_moment_μB": 0, "film's_strain_energy_eV": 1.1, "atoms_within_3.6_Å_of_the_guest_xyz": "Se 0.12 -1.54 -2.10; Se 2.02 -0.28 1.62; Se -0.70 2.37 1.03; Se -0.62 -2.43 1.21; Se -2.91 0.23 -0.49; Se 1.71 1.67 -1.77; Ge -2.56 0.91 1.81"}, "highest_top": {"distance_from_the_lowest_site_Å": 9.8, "film's_bonds_changed_since_then": "none", "neighbours_Å": "Se 2.47, Se 2.53, Se 2.58, Se 2.92", "guest's_Bader_charge_e": 1.64, "cell's_moment_μB": 0, "film's_strain_energy_eV": 1.41, "atoms_within_3.6_Å_of_the_guest_xyz": "Se 1.32 -1.84 -0.98; Se -2.45 0.59 0.13; Se 1.75 1.41 1.27; Se 0.37 2.17 -1.93; Se 0.49 -1.99 2.52; Ge 0.58 3.26 0.31; Ge -1.84 2.89 0.73"}, "hops": [{"top_eV": 0.34, "neighbours_at_the_top_Å": "Se 2.49, Se 2.54, Se 2.64, Se 2.77", "next_site_eV": 0.12, "neighbours_there_Å": "Se 2.54, Se 2.55, Se 2.57, Se 2.60", "guest_moves_Å": 2.1, "film's_largest_move_Å": 0.8}, {"top_eV": 0.46, "neighbours_at_the_top_Å": "Se 2.50, Se 2.60, Se 2.61, Se 2.65", "next_site_eV": 0.26, "neighbours_there_Å": "Se 2.58, Se 2.59, Se 2.60, Se 2.68", "guest_moves_Å": 3.0, "film's_largest_move_Å": 0.7}, {"top_eV": 0.94, "neighbours_at_the_top_Å": "Se 2.62, Se 2.63, Se 2.63, Se 2.98, Se 3.18", "next_site_eV": 0.6, "neighbours_there_Å": "Se 2.61, Se 2.65, Se 2.71, Se 2.78, Se 2.85", "guest_moves_Å": 4.8, "film's_largest_move_Å": 0.6, "lesser_sites_passed": 1}, {"top_eV": 0.97, "neighbours_at_the_top_Å": "Se 2.47, Se 2.53, Se 2.58, Se 2.92", "next_site_eV": 0.6, "neighbours_there_Å": "Se 2.60, Se 2.63, Se 2.71, Se 2.72", "guest_moves_Å": 3.7, "film's_largest_move_Å": 0.4, "lesser_sites_passed": 1}], "film's_bonds_changed_at_the_end": "none", "lasting_change_in_the_film_eV": 0.0}}}, "run_times": ["further relaxations at one charge, in r²SCAN at the searches' cutoff, in our DFT code, 2 runs (105 atoms): 123 to 127 s each on one H100.", "a stretch of the search for hops, in r²SCAN at the searches' cutoff, in our DFT code, 3 runs (105 atoms): 418 to 659 s each on one H100.", "single points in r²SCAN, with the search for lower states, in our DFT code, 8 runs (104 to 105 atoms): 359 to 3,103 s each on 8 vCPUs (AMD EPYC 9755).", "single points in r²SCAN, then r²SCAN+rVV10, then PBEsol, with the search for lower states, in our DFT code, 5 runs (105 atoms): 444 to 508 s each on 8 vCPUs (AMD EPYC 9755).", "single points in HSE06, then DD-PBE0, with the search for lower states, in our DFT code, 5 runs (105 atoms): 45 to 56 s each on one H100.", "relaxations of the film with the guest taken out, in r²SCAN at the searches' cutoff, in our DFT code, 2 runs (104 atoms): 547 to 571 s each on 4 vCPUs (AMD EPYC 9755).", "searches for saddles and their ends with a learned potential, and not DFT, 2 runs (105 atoms): 128 to 318 s each on one shared H100.", "saddles from proposed paths, in r²SCAN at the searches' cutoff, in our DFT code (105 atoms): 167 s on one H100."]}